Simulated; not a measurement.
{"material": "A free film of monoclinic (P2₁/c) ZrO2 with (001) faces, 6 layers of cations thick, at its crystal's own lattice, with 4 × (H2O taken up) on each face of the cell", "series": ["A free film of monoclinic (P2₁/c) ZrO2 with (001) faces, 6 layers of cations thick, at its crystal's own lattice, with both faces ended alike. What changes is the ending.", "A free film of a compound in the phase monoclinic (P2₁/c) with (001) faces, 6 layers of cations thick, at its crystal's own lattice, with 4 × (H2O taken up) on each face of the cell. What changes is the compound.", "A free film of monoclinic (P2₁/c) ZrO2 with (001) faces, 6 layers of cations thick, at its crystal's own lattice, with n × (H2O taken up) on each face of the cell. What changes is the number n.", "A free film of ZrO2 with faces that come from the fluorite cube's {100}, 6 layers of cations thick, at its crystal's own lattice, with 4 × (H2O taken up) on each face of the cell. What changes is the phase and its face."], "method": "Plane-wave PAW DFT in VASP 6.6.1, with static nuclei and a 600 eV cutoff, on a neutral periodic film of Zr12O32H16 with 14 Å of vacuum and a dipole correction. It was cut from the crystal's r²SCAN+rVV10 structure (indexed on a cell of 5.130, 5.234 and 5.291 Å at 90.0°, 99.1° and 90.0°), with a face of 5.130 × 5.234 Å at 90.0°. Energies are on a 2×2 k-mesh that is shifted off Γ. Levels are on a 2×2 one with Γ, which can miss a band's edge, and so are HSE06's energies, as differences from r²SCAN+rVV10's. One-shot HSE06 is HSE06's energy and levels on r²SCAN+rVV10's orbitals, without self-consistency. There is no vibrational energy, substrate or electrode. The learned potential PET-MAD, with an electrostatic term of ours, relaxed 770 arrangements of a face on 1 cut of the crystal, with the inside held, and then 45 whole films. It also relaxed 8 starts made from the forms that like films take at another thickness or strain, in a smaller cell or in a like compound. With steps from PET-MAD, r²SCAN+rVV10 relaxed 6 structures, and this is the lowest that keeps the phase. The others ended +0.02, +0.05, +0.07, +0.10 and +0.12 eV from it. No larger cell was searched, and no other phase unless this film or a like one fell into it. Every atom was free, with no symmetry. The other functionals' values are single points on that structure and on its crystal's. By our own marks, a film keeps its phase if at most a twentieth of its middle layers' bonds break, as few are new, and as vectors they lie within 0.42 Å of the crystal's on average. A bond that moves by over 1.2 Å counts as broken.", "known_errors": ["r²SCAN+rVV10's adsorption energies of water, with no vibrations, against 10 heats measured on oxides' powders: 39% off on average (our mark is 25%), and 10 are too large in size; the changes between them are 59% off (mark 50%), and 26 of 33 go the right way. This missed our marks.", "r²SCAN+rVV10's adsorption energies of water and ammonia, with no vibrations, against 6 from thermal desorption off single faces of TiO2 and MgO: 24% off on average (our mark is 25%), and 5 are too large in size; the changes between them are 40% off (mark 50%), and 6 of 6 go the right way. This met our marks.", "r²SCAN+rVV10's surface energies with water, against 7 measured on powders: 62% off on average (our mark is 25%), and 0 are too large in size; the changes between them are 92% off (mark 50%), and 13 of 17 go the right way. This missed our marks.", "The crystals' ionisation energies in HSE06, one-shot or self-consistent, against 9 from photoemission on oxides and GaN: 7% off on average (our mark is 10%), and 3 are too large in size; the changes between them are 71% off (mark 50%), and 24 of 27 go the right way. This missed our marks.", "A search with twice the effort, from another seed, found a lower form, by over 0.02 J/m², in 3 of 34 films with an ending or moved ions that keep their phase. The largest gain was 0.09 J/m², or 8% of their mean surface energy.", "The records give the forms so found, but a film with no such start may have missed as much.", "With hydrogen on the faces, the levels depend on which of several nearly tied arrangements is lowest. In 33 of our first 94 watered films with several forms, those within 0.1 eV of each other differed by over 0.5 eV in the vacuum's step, and by up to 1.9 eV, or 30% of an ionisation energy.", "In PBEsol, Quantum ESPRESSO's energies for each area differ from VASP's by 1.1% on average, in 82 of our bare films.", "On average over the 319 of our bare ZrO2 films that had both, one-shot HSE06 differs from self-consistent HSE06 by 0.2% in the energy for each area, +0.05 eV (+0.6%) in the ionisation energy and +0.12 eV (+2.4%) in the gap."], "doubts": ["Some of these results are doubtful; see the notes after them."], "thickness_at_the_crystal's_density_nm": 1.57, "r²SCAN+rVV10_phase": "Of the 42 bonds that its middle has as cut, it has broken 0, and it has made 0 new. As vectors they lie 0.01 Å from the crystal's. The coordination there is 6.7. So it keeps its phase.", "energies": {"about": "The film's energy over that of its crystal and the gases, for the area of its two faces, so it's their mean. The cell takes up 8 H2O, as free molecules at 0 K.", "surface_energy_J_per_m2": {"r²SCAN+rVV10": -1.039, "r²SCAN": -0.945, "PBEsol": -1.06, "LDA": -1.716, "one-shot HSE06": -0.67, "HSE06": -0.683}, "the_compound's_usual_phase": "monoclinic (P2₁/c)", "the_film's_energy_over_that_phase's_crystal_and_the_gases_meV_per_cation": {"r²SCAN+rVV10": -290.2, "r²SCAN": -263.8, "PBEsol": -295.9, "LDA": -479.2, "one-shot HSE06": -187.0, "HSE06": -190.7}, "coverage": "14.90 × (H2O taken up) per nm²", "energy_of_the_change_from_the_bare_film_eV": {"for": "each (H2O taken up)", "r²SCAN+rVV10": -1.2, "r²SCAN": -1.057, "PBEsol": -1.092, "LDA": -1.489, "one-shot HSE06": -0.899, "HSE06": -0.904, "methods_agree_on_the_sign": "yes"}}, "r²SCAN+rVV10_stress": {"about": "The film's stress beyond its crystal's, as the mean of its two faces. It's positive where a face would shrink, and x is along the cell's first axis.", "surface_stress_N_per_m": {"xx": -0.4, "yy": 0.3, "xy": 0.11}}, "levels_eV": {"the_top's_vacuum_over_the_bottom's": {"r²SCAN+rVV10": -0.01, "r²SCAN": -0.01, "PBEsol": -0.01, "LDA": -0.01, "HSE06": -0.01}, "about_the_edges": "Against the vacuum beside each face. The film's own edges are its last filled and first empty levels, wherever in the film they lie. The crystal's edges are those of the bulk, placed by the mean potential at the middle layers' cations, so they leave out surface states and confinement.", "the_film's_own_edges": {"r²SCAN+rVV10": {"top": {"ionisation_energy": 6.89, "electron_affinity": 2.65}, "bottom": {"ionisation_energy": 6.89, "electron_affinity": 2.66}, "gap": 4.23}, "one-shot HSE06": {"top": {"ionisation_energy": 7.63, "electron_affinity": 2.21}, "bottom": {"ionisation_energy": 7.64, "electron_affinity": 2.22}, "gap": 5.42}, "HSE06": {"top": {"ionisation_energy": 7.63, "electron_affinity": 2.3}, "bottom": {"ionisation_energy": 7.64, "electron_affinity": 2.31}, "gap": 5.33}}, "the_crystal's_edges": {"r²SCAN+rVV10": {"top": {"ionisation_energy": 6.82, "electron_affinity": 2.68}, "bottom": {"ionisation_energy": 6.83, "electron_affinity": 2.69}, "gap": 4.14}, "one-shot HSE06": {"top": {"ionisation_energy": 7.55, "electron_affinity": 2.24}, "bottom": {"ionisation_energy": 7.56, "electron_affinity": 2.25}, "gap": 5.31}, "HSE06": {"top": {"ionisation_energy": 7.55, "electron_affinity": 2.33}, "bottom": {"ionisation_energy": 7.56, "electron_affinity": 2.34}, "gap": 5.22}}, "change_in_the_crystal's_ionisation_energy_from_the_bare_film_as_the_faces'_mean": {"r²SCAN+rVV10": -0.79, "one-shot HSE06": -0.79, "HSE06": -0.77, "methods_agree_on_the_sign": "yes"}}, "r²SCAN+rVV10_structure": {"about": "Coordinations are Hoppe's effective ones, with their weighted bond lengths. An anion's charge is Bader's, with its hydrogens'. A face's anions are those down to 1.2 Å under its outer layer of cations.", "space_group_within_0.05_A": "P-1", "its_cut_leaves_two_like_faces": true, "the_crystal": {"coordination": 6.7, "bond_A": 2.143, "bader_charge_e": 2.67, "anions": ["4 O on 3 cations at 2.10 Å, -1.31 e", "4 O on 4 cations at 2.21 Å, -1.36 e"]}, "layers_of_cations_from_the_top": {"coordination": [6.6, 6.7, 6.7, 6.7, 6.7, 6.6], "bond_A": [2.143, 2.142, 2.143, 2.143, 2.142, 2.143], "bader_charge_e": [2.68, 2.67, 2.67, 2.67, 2.67, 2.68]}, "spacings_between_them_A": [2.631, 2.611, 2.616, 2.611, 2.631], "their_changes_from_the_crystal's_percent": [0.7, 0.0, 0.2, -0.1, 0.7], "each_face's_anions_and_any_foreign_ones_inside": {"top": ["1 O on 2 cations at 2.04 Å, -1.28 e", "1 O on 3 cations at 2.11 Å, -1.31 e", "2 OH on 2 cations at 2.19 Å, -0.70 e", "2 OH2 on 0 cations, -0.00 e", "1 OH2 on 1 cation at 2.32 Å, +0.00 e"], "bottom": ["1 O on 2 cations at 2.04 Å, -1.28 e", "1 O on 3 cations at 2.11 Å, -1.31 e", "2 OH on 2 cations at 2.19 Å, -0.70 e", "2 OH2 on 0 cations, -0.01 e", "1 OH2 on 1 cation at 2.32 Å, +0.00 e"]}, "cell_A": [[5.13, 0.0, 0.0], [0.0, 5.234, 0.0], [0.0, 0.0, 35.0]], "fractional_positions": {"H": "0.2582 0.5166 0.7997; 0.1933 0.0145 0.7989; 0.6254 0.7902 0.7728; 0.8705 0.9748 0.7663; 0.2296 0.1940 0.7645; 0.2723 0.6943 0.7640; 0.5575 0.3919 0.7356; 0.0783 0.0100 0.7099; 0.1219 0.9897 0.2900; 0.6426 0.6079 0.2643; 0.9274 0.3070 0.2360; 0.9695 0.8073 0.2355; 0.3292 0.0259 0.2336; 0.5744 0.2104 0.2272; 0.0058 0.9874 0.2011; 0.9412 0.4852 0.2003", "O": "0.3228 0.6817 0.7913; 0.1162 0.1647 0.7869; 0.7488 0.8544 0.7537; 0.4272 0.2760 0.7259; 0.2907 0.7655 0.7168; 0.9633 0.1473 0.6998; 0.8275 0.6494 0.6756; 0.4833 0.2340 0.6523; 0.3889 0.7531 0.6451; 0.0391 0.3464 0.6250; 0.9161 0.8431 0.5996; 0.5673 0.2586 0.5776; 0.4703 0.7416 0.5714; 0.1185 0.1577 0.5504; 0.9997 0.6573 0.5244; 0.6487 0.2410 0.5031; 0.5517 0.7579 0.4969; 0.2009 0.3417 0.4755; 0.0819 0.8415 0.4496; 0.7301 0.2576 0.4286; 0.6331 0.7406 0.4223; 0.2842 0.1561 0.4004; 0.1611 0.6530 0.3750; 0.8113 0.2465 0.3548; 0.7170 0.7656 0.3476; 0.3727 0.3502 0.3244; 0.2369 0.8524 0.3001; 0.9095 0.2342 0.2831; 0.7729 0.7238 0.2741; 0.4513 0.1456 0.2463; 0.0828 0.8370 0.2131; 0.8766 0.3200 0.2087", "Zr": "0.5951 0.9520 0.6930; 0.1828 0.4725 0.6813; 0.6962 0.5381 0.6180; 0.2595 0.0428 0.6059; 0.7756 0.9576 0.5434; 0.3427 0.4586 0.5313; 0.8580 0.5404 0.4686; 0.4248 0.0414 0.4566; 0.9407 0.9567 0.3940; 0.5039 0.4612 0.3820; 0.0175 0.5271 0.3187; 0.6051 0.0477 0.3070"}}, "notes_on_the_results": {"doubts": ["Some of its molecules are on no cation, and can turn at little cost, so its levels and the vacuum's step are those of just one of many nearly tied arrangements."]}, "run_times": ["a crystal's r²SCAN+rVV10 relaxation in VASP, with steps from PET-MAD (12 atoms): 274 s on 16 vCPUs (AMD EPYC).", "a search of the faces with the learned potential PET-MAD, 5 runs (36 to 60 atoms): 185 to 704 s each on 16 vCPUs (AMD EPYC, Intel Xeon).", "a film's r²SCAN+rVV10 relaxation in VASP, with steps from PET-MAD, 7 runs (36 to 60 atoms): 556 to 1,961 s each on 16 vCPUs (AMD EPYC, Intel Xeon).", "relaxations with the learned potential PET-MAD, 3 runs (36 to 60 atoms): 32 to 54 s each on 8 vCPUs (AMD EPYC, Intel Xeon).", "a film's single points in VASP, in r²SCAN+rVV10, r²SCAN, PBEsol and the LDA, with Bader's charges by critic2, 2 runs (36 to 60 atoms): 471 to 1,037 s each on 16 vCPUs (AMD EPYC).", "a film's one-shot HSE06 single point in VASP, after one in r²SCAN+rVV10, 2 runs (36 to 60 atoms): 351 to 740 s each on 16 vCPUs (AMD EPYC).", "a film's HSE06 single point in VASP, after one in r²SCAN+rVV10, 2 runs (36 to 60 atoms): 2,932 to 3,440 s each on 32 vCPUs (AMD EPYC).", "a crystal's single points in VASP, in r²SCAN+rVV10, r²SCAN, PBEsol and the LDA, with Bader's charges by critic2 (12 atoms): 157 s on 8 vCPUs (Intel Xeon).", "a crystal's one-shot HSE06 single point in VASP, after one in r²SCAN+rVV10, 2 runs (12 atoms): 108 to 197 s each on 8 vCPUs (AMD EPYC, Intel Xeon).", "a crystal's HSE06 single point in VASP, after one in r²SCAN+rVV10 (12 atoms): 645 s on 16 vCPUs (Intel Xeon).", "a crystal's single points in VASP, in r²SCAN+rVV10, r²SCAN, PBEsol and the LDA, with Bader's charges by critic2 (12 atoms): 179 s on 16 vCPUs (AMD EPYC).", "a crystal's HSE06 single point in VASP, after one in r²SCAN+rVV10 (12 atoms): 1,148 s on 32 vCPUs (AMD EPYC).", "a molecule's r²SCAN+rVV10 relaxation in VASP, and its single points in the other functionals (3 atoms): 457 s on 16 vCPUs (AMD EPYC)."]}